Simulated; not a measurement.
{"formula": "Sr4CuFe3O12", "space_group": "Im-3m", "property": "orbital make-up of the electronic states", "method": {"name": "r²SCAN+U (U = 3 eV on Cu and 2.5 eV on Fe), with Löwdin's projections of the states", "program": "our DFT code", "known_error": "In our tests on eleven compounds of Cr to Ni, VASP's U, which acts on other orbitals than our DFT code's, gave the d states 1 to 9 points more of the valence edge, in one made the lowest empty state another band's, and moved the d states' centre up by up to 0.4 eV and the anion's p down by up to 0.6 in the five where those were compared, while another choice of orbitals often changes a share by 10 to 60% of itself."}, "notes": ["Our DFT code projects the states on free atoms' orbitals, made orthogonal by Löwdin's method, and our own script averages over energy, so counts and shares are approximate.", "A shell's centre is the mean energy of the middle 80% of its filled states, over all its element's atoms, and its marks are the means around their 10% and 90% points. Its count includes its share of the bonds, so a formally empty shell has one too.", "What a shell has below the lowest energy that is counted, as in the 2s bands of N, O and F, is left out, so its count can be short.", "Energies are from the Fermi level, and states are counted down to −12 eV. A shell may have gaps between its marks, so its centre is a mean and needn't be a level. Weight in a distant band can pull a mark far out, and the centre too.", "The U lowers the filled states of the shell that it acts on and raises the empty ones, so these figures depend on its size.", "Densities of states are of both spins, and are converged to about 5%, except beside narrow peaks and in dips. Those at the Fermi level are averaged over about 0.1 eV, so beside a steep edge they take in its tail.", "The rest of the states lies in shells that aren't named, such as most elements' outer s, or in no orbital, as between the atoms. Most metals' empty p shells aren't projected on, so their neighbours' counts and shares take in part of that weight.", "The empty d shell of Sr is projected on for the shares, and not for the counts.", "The d shell of Sr is wide enough to take in part of the neighbours' states, so its weight at the Fermi level can be too high.", "The remaining notes are on the crystal's structure and ground state.", "r²SCAN+U can choose the wrong magnetic order, or give one to a crystal that really has none."], "caution": "The crystal's structure or ground state is in some doubt; see the notes after the results.", "values": {"filled_shells": {"Cu 3d": {"electrons_per_atom": 9.0, "centre_eV": -3.98, "lower_mark_eV": -5.8, "upper_mark_eV": -1.2}, "Fe 3d": {"electrons_per_atom": 5.6, "centre_eV": -5.59, "lower_mark_eV": -6.9, "upper_mark_eV": -1.9}, "O 2p": {"electrons_per_atom": 5.1, "centre_eV": -2.27, "lower_mark_eV": -5.3, "upper_mark_eV": -0.5}}, "states_at_the_fermi_level_per_eV_per_atom": 0.33, "mean_states_per_eV_per_atom_in_ranges_from_the_fermi_level": {"−1.5 to 0 eV": 0.93, "−0.3 to 0 eV": 0.55, "0 to 0.3 eV": 0.16, "0 to 1.5 eV": 0.11}, "shares_at_the_fermi_level_percent": {"O 2p": 88, "Cu 3d": 5, "Fe 3d": 5, "Sr 4d": 1, "the rest": 2}, "states_at_the_fermi_level_per_eV_per_atom_of_its_element": {"Sr 4d": 0.018, "Cu 3d": 0.31, "Fe 3d": 0.1, "O 2p": 0.48}}, "structure": {"cell": {"a": 7.696}, "sites": [["Sr", "8c", 0.25, 0.25, 0.25], ["Cu", "2a", 0, 0, 0], ["Fe", "6b", 0, 0.5, 0.5], ["O", "12d", 0.25, 0, 0.5], ["O", "12e", 0.2587, 0, 0]], "relaxed_in": "r²SCAN+U (U = 3 eV on Cu and 2.5 eV on Fe)", "starting_structure": "a calculated one from the Alexandria database"}, "ground_state": {"method": "r²SCAN+U", "program": "our DFT code", "energy_above_hull_meV_per_atom": 41, "magnetic_order": "ferrimagnetic"}, "notes_on_the_results": {"notes": ["Within 1.5 eV of the Fermi level the density of states, per eV and atom and averaged over about 0.1 eV, is highest (1.24) at −1.30 eV. It stays above half of that from −2.28 to −0.23 eV, which reaches beyond those 1.5 eV. Within 1.5 eV of the Fermi level it is lowest (0.075) at +1.40 eV.", "The remaining notes are on the crystal's structure and ground state.", "The electrons with a U may settle in several states, and this is the lowest that a search found in this cell.", "The crystal comes out as a metal with its U, which suits insulators: a U favours moments, and an order of charges or orbitals that would open a gap can be missed."]}, "run_times": {"this_property": ["Our DFT code, r²SCAN+U single point with density of states, 2 runs (20 atoms, 7×7×7 k-mesh, 12×12×12 k-mesh for the density of states, spin-polarised): 32 to 41 s each on 16 vCPUs (AMD EPYC).", "Of these, the runs added for the analysis of the shells (methods run: r²SCAN+U) used 11 vCPU-minutes.", "Of these, the runs added for the analysis of the Fermi level (methods run: r²SCAN+U) used 8.5 vCPU-minutes.", "A calculation may also rest on runs that weren't added for it."]}}